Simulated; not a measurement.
{"formula": "SmBr3", "space_group": "Cmcm", "property": "band gap", "method": {"name": "HSE06, without phonons or spin–orbit coupling", "program": "our DFT code", "known_error": "In our tests on six semiconductors with 4f electrons in the core, HSE06's gap was narrower than the measured one, mostly an edge of absorption, by 0.35 eV on average and by up to 0.6."}, "notes": ["Real 4f levels can lie within the gap, and absorb light below it.", "Coordinates of k are in the reciprocal axes of the conventional cell.", "The remaining notes are on the crystal's structure and ground state.", "Only estimates put some other structures of this formula higher, so one may still be lower. They rest partly on a stored DFT result in VASP's r²SCAN+rVV10, shifted by a fit to the scale of our DFT code's r²SCAN+rVV10, and partly on a structure that a learned potential relaxed, and DFT didn't.", "Sm is calculated as trivalent, with its 4f electrons held in the core, so their moment and levels are left out. Its PAW file is pslibrary's, regenerated with an added f projector that was set by agreement with VASP.", "Sm's empty 4f level may really lie below the conduction band, and narrow the gap."], "structure": {"cell": {"a": 4.03, "b": 12.712, "c": 9.103}, "sites": [["Sm", "4c", 0, 0.2428, 0.25], ["Br", "4c", 0, 0.582, 0.25], ["Br", "8f", 0, 0.1458, 0.5657]], "relaxed_in": "r²SCAN+rVV10", "starting_structure": "a calculated one from the Materials Project"}, "values": {"band_gap_eV": 3.68, "gap_type": "indirect", "valence_top_at": "Γ", "conduction_bottom_at": "zone-boundary point k = (0, 1, 0)", "least_direct_gap_eV": 3.9, "least_direct_gap_at": "zone-boundary point k = (0, 1, 0)"}, "ground_state": {"method": "r²SCAN+rVV10", "program": "our DFT code", "energy_above_hull_meV_per_atom": 0, "band_gap_eV": 3.03, "magnetic_order_without_4f_moments": "none"}, "run_times": {"this_property": ["Our DFT code, HSE06 single point with band energies (8 atoms, 24 k-points, bands at 2 k-points): 38 s on 16 vCPUs (AMD EPYC)."]}}